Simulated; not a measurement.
{"formula": "Sr2BiSnO6", "space_group": "P2_1/c", "property": "electric field gradients and quadrupole couplings", "method": {"name": "r²SCAN", "program": "dft", "known_error": "In our tests on 74 crystals, 83 quadrupole couplings of various elements lay typically 10% from the measured ones, and within 25% four times in five, though small ones can be far off."}, "notes": ["The gradients are for atoms at rest. Vzz is the tensor's principal value of largest size. A coupling is the size of eQVzz/h, for the isotope's tabulated quadrupole moment Q (Stone, IAEA, INDC(NDS)-0833, 2021, and for Bi arXiv:2503.19488). A site's number counts its element's sites in the structure's order. The gradients are calculated with harder PAW data than usual, which can change the gradients at elements other than Bi by about a tenth.", "Spin–orbit coupling is left out, which can move the gradients at and beside Bi and Sn. In our tests it moved some heavy elements' by next to nothing, and Bi's in Bi₂Se₃ by over half."], "caution": "Some of these results are doubtful; see the notes after them.", "structure": {"cell": {"a": 5.847, "b": 5.944, "c": 10.153, "beta": 125.02}, "sites": [["Sr", "4e", 0.2606, 0.0413, 0.7501], ["Bi", "2a", 0, 0, 0], ["Sn", "2d", 0.5, 0, 0.5], ["O", "4e", 0.1729, 0.0274, 0.259], ["O", "4e", 0.2622, 0.7017, 0.0447], ["O", "4e", 0.3469, 0.2188, 0.0471]], "relaxed_in": "r²SCAN", "starting_structure": "a calculated one from the Alexandria database"}, "values": {"sites": {"Sr": {"Vzz_1e21_V_per_m2": -5.01, "asymmetry": 0.15, "isotope": "87Sr", "quadrupole_coupling_size_MHz": 36.9, "highest_NQR_line_MHz": 6.14}, "Bi": {"Vzz_1e21_V_per_m2": -3.18, "asymmetry": 0.94, "Vzz_axis": "at 44° to its shortest bond (to O)", "isotope": "209Bi", "quadrupole_coupling_size_MHz": 32.4, "highest_NQR_line_MHz": 5.0}, "Sn": {"Vzz_1e21_V_per_m2": 1.51, "asymmetry": 0.35}, "O1": {"Vzz_1e21_V_per_m2": 10.6, "asymmetry": 0.08, "isotope": "17O", "quadrupole_coupling_size_MHz": 6.55, "highest_NQR_line_MHz": 1.96}, "O2": {"Vzz_1e21_V_per_m2": 10.5, "asymmetry": 0.02, "isotope": "17O", "quadrupole_coupling_size_MHz": 6.5, "highest_NQR_line_MHz": 1.95}, "O3": {"Vzz_1e21_V_per_m2": 10.5, "asymmetry": 0.03, "isotope": "17O", "quadrupole_coupling_size_MHz": 6.51, "highest_NQR_line_MHz": 1.95}}}, "ground_state": {"method": "r²SCAN", "program": "dft", "energy_above_hull_meV_per_atom": 43, "magnetic_order": "none"}, "notes_on_the_results": {"notes": ["By Löwdin's projections, Bi's p orbital along the axis of Vzz holds 0.55 electrons, and the two across it 0.54 each on average. These counts move charge from anions to cations, so they compare only between sites with like neighbours, and to about 0.03 electron. In our tests an imbalance of under 0.2 electron followed the gradient poorly.", "At Sr, Sn, O1, O2 and O3, a coarser mesh of k-points may change the gradient by up to a quarter, or by 0.04 × 10²¹ V/m² where it is small.", "Where the asymmetry is near 1, Vzz's sign and axis say little.", "The remaining notes are on the crystal's structure and ground state.", "By the formula's charges, its Bi has a partly filled s shell, so in the real crystal those ions may split into two valences and open a gap. In our tests BaBiO₃, SrBiO₃ and BiO₂ were metals with one Bi site, but had gaps in lower forms with two."]}, "run_times": {"this_property": ["r²SCAN single point with electric field gradients, 2 runs (20 atoms, 800 eV cutoff): 43 s (288 k-points) and 89 s (640 k-points) on 16 vCPUs (AMD EPYC).", "r²SCAN single point (20 atoms, 288 k-points): 22 s on 16 vCPUs (AMD EPYC).", "Together these used 41 vCPU-minutes."]}}